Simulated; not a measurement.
{"formula": "HfVF6", "space_group": "Fm-3m", "property": "effective masses", "method": {"name": "r²SCAN+U without spin–orbit coupling or phonons, as the bare bands' conductivity masses, averaged over each edge's carriers at 300 K", "program": "The DFT code and BoltzTraP2 26.3.1"}, "notes": ["The distance to the next band is the least at one k-point, among the states within 0.1 eV of the edge.", "The masses are averaged over magnetic domains.", "The moments are held in their order, which a real crystal may have lost at 300 K. Another order, even of nearly the same energy, can halve or double a heavy mass.", "These masses can depend strongly on the U, and with the same U two codes differed by a quarter in one of our tests. Real carriers in such a crystal may hop as small polarons, which are left out.", "The remaining notes are on the crystal's structure and ground state.", "In our tests on five chlorides and bromides, the gap in r²SCAN with a U was up to 1.5 eV too narrow. We have tested no fluoride, whose gap may be several eV too narrow.", "r²SCAN+U can choose the wrong magnetic order, or give one to a crystal that really has none."], "caution": "Some of these results are doubtful; see the notes after them.", "structure": {"cell": {"a": 8.143}, "sites": [["Hf", "4a", 0, 0, 0], ["V", "4b", 0.5, 0.5, 0.5], ["F", "24e", 0.2456, 0, 0]], "relaxed_in": "r²SCAN+U (U = 1 eV on V)", "starting_structure": "a measured one from the Crystallography Open Database"}, "values": {"electron_mass_mₑ": 1.3, "electron_density_of_states_mass_mₑ": 1.3, "effective_density_of_conduction_states_at_300_K_per_cm3": 3.5e+19, "distance_to_the_next_conduction_band_of_its_spin_eV": 0.0, "hole_mass_mₑ": 15, "hole_density_of_states_mass_mₑ": 18, "effective_density_of_valence_states_at_300_K_per_cm3": 1.9e+21, "distance_to_the_next_valence_band_of_its_spin_eV": 0.0}, "ground_state": {"method": "r²SCAN+U", "program": "dft", "energy_above_hull_meV_per_atom": 0, "magnetic_order": "antiferromagnetic"}, "notes_on_the_results": {"notes": ["The magnetic cell is twice as large as the crystal's primitive cell. That folds the bands, so the next band can be the same one, brought from another wavevector."], "on_the_method": {"known_error": "We have no test on magnets or on bands as narrow as its holes', whose masses depend strongly on the functional and the U, and whose real carriers often hop as small polarons."}}, "run_times": {"this_property": ["r²SCAN+U single point with band energies, 6 runs (16 atoms, 216 k-points, spin-polarised): from 11 s (bands at 1 k-point) to 50 s (bands at 320 k-points) on 16 vCPUs, summing to 3.0 min.", "BoltzTraP2, band interpolation and Boltzmann transport (16 atoms, 20 bands, 230 irreducible k-points): 6 s on 4 vCPUs (Intel Xeon).", "Together these used 48 vCPU-minutes."]}}